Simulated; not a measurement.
{"formula": "BaAu6Ge2", "space_group": "P4/mmm", "property": "orbital make-up of the electronic states", "method": {"name": "r²SCAN, with Löwdin's projections of the states", "program": "our DFT code", "known_error": "In our tests on 61 crystals, our DFT code and VASP agreed within 0.05 eV on a centre and 1 point on a share nine times in ten, but another choice of orbitals often changes a share by 10 to 60% of itself, and typically moves a centre by 0.1 eV, or by 0.3 for an early metal's d and 0.7 for a metal's p."}, "notes": ["Our DFT code projects the states on free atoms' orbitals, made orthogonal by Löwdin's method, and our own script averages over energy, so counts and shares are approximate.", "A shell's centre is the mean energy of the middle 80% of its filled states, over all its element's atoms, and its marks are the means around their 10% and 90% points. Its count includes its share of the bonds, so a formally empty shell has one too.", "Energies are from the Fermi level, and states are counted down to −12 eV, or −17 for Ba 5p, Ge 4s and Ge 4p. A shell may have gaps between its marks, so its centre is a mean and needn't be a level. Weight in a distant band can pull a mark far out, and the centre too.", "Densities of states are of both spins, and are converged to about 5%, except beside narrow peaks and in dips. Those at the Fermi level are averaged over about 0.1 eV, so beside a steep edge they take in its tail.", "The rest of the states lies in shells that aren't named, such as most elements' outer s, or in no orbital, as between the atoms. Most metals' empty p shells aren't projected on, so their neighbours' counts and shares take in part of that weight.", "The empty d shell of Ba is projected on for the shares, and not for the counts.", "The d shell of Ba is wide enough to take in part of the neighbours' states, so its weight at the Fermi level can be too high.", "These states are calculated without spin–orbit coupling, which would split Au 5d and Ba 5p."], "values": {"filled_shells": {"Ba 5p": {"electrons_per_atom": 6.0, "centre_eV": -13.55, "lower_mark_eV": -13.7, "upper_mark_eV": -12.6}, "Au 5d": {"electrons_per_atom": 9.7, "centre_eV": -4.47, "lower_mark_eV": -6.2, "upper_mark_eV": -2.7}, "Ge 4s": {"electrons_per_atom": 1.6, "centre_eV": -8.81, "lower_mark_eV": -10.7, "upper_mark_eV": -2.6}, "Ge 4p": {"electrons_per_atom": 3.2, "centre_eV": -3.48, "lower_mark_eV": -7.3, "upper_mark_eV": -0.7}}, "states_at_the_fermi_level_per_eV_per_atom": 0.29, "mean_states_per_eV_per_atom_in_ranges_from_the_fermi_level": {"−1.5 to 0 eV": 0.36, "−0.3 to 0 eV": 0.29, "0 to 0.3 eV": 0.29, "0 to 1.5 eV": 0.3}, "shares_at_the_fermi_level_percent": {"Ge 4p": 26, "Au 5d": 20, "Ba 5d": 12, "Ge 4s": 7, "the rest": 34}, "states_at_the_fermi_level_per_eV_per_atom_of_its_element": {"Ba 5d": 0.31, "Au 5d": 0.088, "Ge 4s": 0.092, "Ge 4p": 0.34}}, "structure": {"cell": {"a": 4.666, "c": 8.522}, "sites": [["Ba", "1a", 0, 0, 0], ["Au", "1b", 0, 0, 0.5], ["Au", "1d", 0.5, 0.5, 0.5], ["Au", "4i", 0, 0.5, 0.2996], ["Ge", "2h", 0.5, 0.5, 0.1601]], "relaxed_in": "r²SCAN", "starting_structure": "a calculated one from the Alexandria database"}, "ground_state": {"method": "r²SCAN", "program": "our DFT code", "energy_above_hull_meV_per_atom": 51, "magnetic_order": "none"}, "notes_on_the_results": {"notes": ["Within 1.5 eV of the Fermi level the density of states, per eV and atom and averaged over about 0.1 eV, is highest (0.49) at −1.35 eV. Within 1.5 eV of the Fermi level it is lowest (0.28) at +0.35 eV."]}, "run_times": {"this_property": ["Our DFT code, r²SCAN single point with density of states, 2 runs (9 atoms, 256 k-points, 1,568-point k-mesh for the density of states): 10 to 19 s each on 16 vCPUs (AMD EPYC).", "Of these, the runs added for the analysis of the shells (methods run: r²SCAN) used 5.1 vCPU-minutes.", "Of these, the runs added for the analysis of the Fermi level (methods run: r²SCAN) used 2.7 vCPU-minutes.", "A calculation may also rest on runs that weren't added for it."]}}